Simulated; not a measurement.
{"formula": "Ti3GeO8", "space_group": "C222", "property": "electronic permittivity and Born charges", "method": {"name": "HSE06 perturbation theory, with the ions held, on the structure from r²SCAN", "program": "dft", "known_error": "In our tests of HSE06 on 19 crystals without moments, the electronic permittivity was typically 2% from the measured one, and at worst 35% too low."}, "notes": ["The indices and the reflectance, at normal incidence, hold well below the gap and above the vibrations, and the polarisability is by Clausius and Mossotti's relation. A single permittivity is a mean over directions, and the single index and the reflectance follow from the mean electronic permittivity. The principal indices are listed lowest first, and the birefringence is their spread.", "Tensors have x along a and y in the plane of a and b, and a Born tensor is that of the atom at its site's listed position, with a row for each direction of the field. An element's sites are numbered in the structure's order.", "The structure's stability wasn't tested in HSE06.", "The remaining notes are on the crystal's structure and ground state.", "The gap in r²SCAN is typically 20 to 30% too narrow, by our tests."], "values": {"electronic_permittivity": 4.85, "refractive_index": 2.2, "principal_refractive_indices": [2.195, 2.207, 2.207], "birefringence": 0.012, "reflectance_below_the_gap": 0.141, "electronic_polarisability_Å3_per_formula_unit": 18.0, "electronic_permittivity_tensor": [[4.87, 0, 0], [0, 4.82, 0], [0, 0, 4.87]], "born_charges_e": [{"site": "Ti1", "mean": 5.43, "tensor": [[5.43, 0, 0], [0, 5.5, 0], [0, 0, 5.38]]}, {"site": "Ti2", "mean": 5.74, "tensor": [[5.98, 0.46, 0], [0.42, 5.27, 0], [0, 0, 5.98]]}, {"site": "Ge", "mean": 4.74, "tensor": [[4.86, 0, 0], [0, 4.46, 0], [0, 0, 4.91]]}, {"site": "O1", "mean": -2.87, "tensor": [[-2.96, 0, 1.94], [0, -2.77, 0], [1.87, 0, -2.88]]}, {"site": "O2", "mean": -2.73, "tensor": [[-3.07, 0, -1.89], [0, -1.98, 0], [-1.95, 0, -3.14]]}, {"site": "O3", "mean": -2.62, "tensor": [[-2.55, -0.33, -1.37], [-0.18, -2.75, -0.16], [-1.36, -0.25, -2.55]]}]}, "structure": {"cell": {"a": 5.296, "b": 9.565, "c": 5.297}, "sites": [["Ti", "2a", 0, 0, 0], ["Ti", "4k", 0.25, 0.25, 0.7498], ["Ge", "2c", 0.5, 0, 0.5], ["O", "4g", 0, 0.2047, 0], ["O", "4h", 0, 0.301, 0.5], ["O", "8l", 0.2472, 0.4593, 0.7456]], "relaxed_in": "r²SCAN", "starting_structure": "a calculated one from the Alexandria database"}, "ground_state": {"method": "r²SCAN", "program": "dft", "energy_above_hull_meV_per_atom": 30, "magnetic_order": "none"}, "run_times": {"this_property": ["HSE06 single point (12 atoms, 36 k-points): 14 s on 16 vCPUs (AMD EPYC).", "HSE06 DFPT permittivity and Born charges with their ground state (12 atoms, 36 k-points): 4.2 min on 16 vCPUs (AMD EPYC).", "Together these used 71 vCPU-minutes."]}}